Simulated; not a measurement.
{"formula": "CaMn2O4", "space_group": "I4_1/a", "property": "relaxed structure and formation energy", "method": {"name": "r²SCAN+U (U = 1.7 eV on Mn)", "program": "dft", "known_error": "On oxides and halides with a U in our tests, it missed measured formation enthalpies by 0.03 eV per atom and volumes by 1% on average. Its competing phases and elements may have used any of our builds. Put on one zero, their energies agreed within 0.13 meV per atom in nine of ten, but about one magnetic run in fifty ended in another state."}, "notes": ["A learned potential took the relaxation's first steps, and DFT finished it. No distortion of lower symmetry was looked for, except any that an order of spins or orbitals brings, so the crystal may be unstable against one.", "The hull is built from a list of measured and predicted phases of these elements, in the same method. Most of those were relaxed by a learned potential and then loosely by DFT, which in a few left the potential's cell as it was.", "The energies of the metals with a U, and of O₂, F₂ and Cl₂, each have a shift that is fitted to measured formation enthalpies.", "The formation energy is relative to fcc Ca, Mn's fitted energy and O₂'s fitted energy.", "In our tests on oxides, the gap in r²SCAN with a U missed measured ones by 0.5 eV on average, and was about as often too wide as too narrow.", "r²SCAN+U can choose the wrong magnetic order, or give one to a crystal that really has none."], "caution": "Some of these results are doubtful; see the notes after them.", "values": {"formation_energy_eV_per_atom": -2.402, "energy_above_hull_meV_per_atom": 68, "band_gap_eV": 2.01, "gap_is_direct": false, "least_direct_gap_eV": 2.13, "density_g_per_cm3": 4.15, "volume_Å3_per_atom": 12.22, "magnetic_order": "ferromagnetic", "kind_of_order_is_decided_in_this_method": true, "net_moment_μB_per_formula_unit": 8.0, "dimensions_of_bonding": 3, "is_polar": false, "nearest_neighbours_Å": {"Mn–O": 1.9, "Ca–O": 2.23}, "neighbours": {"Ca": "4 O at 2.23 Å [CaO₄ tetrahedron, angles 94 to 118°]", "Mn": "6 O (2 at 1.90, 2 at 1.93 and 2 at 2.48 Å)", "O": "3 Mn (1 at 1.90, 1 at 1.93 and 1 at 2.48 Å, the nearest two 110° apart) and 1 Ca at 2.23 Å"}, "shortest_distances_of_other_pairs_Å": {"Mn–Mn": 3.07, "Ca–Mn": 3.61, "Ca–Ca": 3.82}, "lowest_mixture_of_other_formulas": [{"formula": "Mn3O4", "space_group": "I4_1/amd", "share_of_atoms": 0.5, "formation_energy_eV_per_atom": -2.061}, {"formula": "Ca2MnO4", "space_group": "I4_1/acd", "share_of_atoms": 0.5, "formation_energy_eV_per_atom": -2.784, "structure_is_from": "the Materials Project"}], "energy_above_that_mixture_meV_per_atom": 21}, "measured": ["Measured on CaMn2O4 (marokite, Pbcm): density 4.64 g/cm³ (measured specific gravity).", "Measured on CaMn2O4 (marokite, Pbcm): density 4.64 g/cm³ (single crystal).", "Measured on CaMn2O4 (Pbcm): volume 10.84 Å³/atom (280 K, diffraction).", "Measured on CaMn2O4 (Pbcm): volume 10.64 Å³/atom (2 K, diffraction).", "Measured on CaMn2O4 (Pbcm): volume 10.91 Å³/atom (300 K, diffraction)."], "structure": {"origin_choice": 2, "cell": {"a": 6.14, "c": 9.08}, "sites": [["Ca", "4a", 0, 0.25, 0.125], ["Mn", "8d", 0, 0, 0.5], ["O", "16f", 0.0665, 0.0078, 0.7079]], "relaxed_in": "r²SCAN+U (U = 1.7 eV on Mn)", "before_relaxation": {"source": "a calculated one from the Alexandria database", "space_group": "I4_1/a", "origin_choice": 2, "cell": {"a": 6.348, "c": 8.891}, "sites": [["Ca", "4a", 0, 0.25, 0.125], ["Mn", "8d", 0, 0, 0.5], ["O", "16f", 0.0503, 0.0203, 0.7188]]}}, "notes_on_the_results": {"notes": ["Through its 4 O, Ca shares corners with 12 Mn. Through its 6 O, Mn shares edges with 6 Mn, and corners with 6 Ca.", "The crystal lies 68 meV per atom above another structure of this formula, a measured one (COD 9012372) in space group Pbcm. That structure has a formation energy of −2.469 eV per atom and 10.9 Å³ per atom, and is listed with 28 atoms in its primitive cell. On its own mesh of k-points, that structure's gap is 2.2 eV in r²SCAN+U (a full calculation may find another magnetic order, and a gap that differs by about 1 eV).", "The gap depends on the magnetic order: on the k-points of the final runs in r²SCAN+U, an order with opposed spins at +1.2 meV per Mn has a gap about 0.3 eV wider than the given order's.", "Occupations of the d shells' natural orbitals, out of 1 for each spin, with U = 1.7 eV on Mn: Mn, majority 1.00, 0.99 × 2, 0.98, 0.48 and minority 0.26, 0.12, 0.09, 0.08, 0.06.", "The electrons with a U may settle in several states, and this is the lowest that a search found in this cell.", "The band gap is indirect, from Γ to a point near k = (0, 0, 0.78). Both edges of the gap belong to the majority spin. The least direct gap within one spin lies at Γ. Here k is in the reciprocal axes of the conventional cell."]}, "run_times": {"relaxation_and_ground_state": ["The learned potential PET-OMat, first guess at the structure, which DFT may not use (14 atoms): 13 s on 4 vCPUs (AMD EPYC).", "r²SCAN+U single point, 10 runs (spin-polarised): from 9 s (14 atoms, 3×3×3 k-mesh, light settings) to 44 s (28 atoms, 32 k-points, light settings) on 4 vCPUs (Intel Xeon), summing to 4.2 min.", "r²SCAN+U single point, 4 runs (spin-polarised): from 8 s (14 atoms, 6×6×6 k-mesh) to 41 s (28 atoms, 108 k-points) on 16 vCPUs (Intel Xeon), summing to 87 s.", "r²SCAN+U search for the lowest filling of the orbitals, 2 runs (14 atoms, 16 k-points, spin-polarised, light settings): 11 to 99 s each on 4 vCPUs (Intel Xeon).", "r²SCAN+U relaxation, 2 runs (spin-polarised): 6 s (14 atoms, 4×4×4 k-mesh, 7 steps) and 25 s (28 atoms, 30 k-points, 5 steps) on 16 vCPUs.", "r²SCAN+U single point with band energies, 2 runs (14 atoms, 6×6×6 k-mesh, spin-polarised): 7 s (bands at 63 k-points) and 8 s (bands at 9 k-points) on 16 vCPUs.", "Together these used 60 vCPU-minutes."]}}